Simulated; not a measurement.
{"formula": "C4H12Cl2CuN20", "space_group": "P4nc", "property": "Bader charges", "method": {"name": "r²SCAN+rVV10, with Bader's analysis of the density", "program": "our DFT code", "known_error": "In our tests on over 100 crystals, our DFT code's and VASP's mean charges of an element differed by 0.01 e in the median, and by about 0.3 e at most, in perchlorates, where our DFT code's match a calculation with all the electrons."}, "notes": ["Sites are numbered by element in the order of the structure's list, and are given only where an element's atoms differ by 0.05 e or more.", "A Bader charge is not an oxidation state: in a salt it's usually smaller, and in an alloy it also counts how the atoms share the space.", "Our own script averages the atoms' charges, and gives any maximum of the density on a bond between two like atoms of a non-metal or metalloid to those atoms.", "The remaining notes are on the crystal's structure and ground state.", "r²SCAN binds monovalent Cu in halides too weakly against divalent Cu and the metal, by 0.3 to 0.5 eV for each Cu atom in our tests against measurement. So it makes the real CuCl, CuBr and CuI unstable, and halides with less Cu too stable.", "Without a U, the gap in r²SCAN+rVV10 of a compound with moments on an open d shell can be several times too narrow.", "r²SCAN+rVV10 can choose the wrong magnetic order, or give one to a crystal that really has none."], "caution": "The crystal's structure or ground state is in some doubt; see the notes after the results.", "structure": {"cell": {"a": 9.397, "c": 8.697}, "sites": [["Cu", "2a", 0, 0, -0.0029], ["C", "8c", 0.2203, 0.2312, 0.0614], ["N", "8c", 0.0651, 0.2897, 0.8872], ["N", "8c", 0.1037, 0.1855, 0.9871], ["N", "8c", 0.1055, 0.3489, 0.3957], ["N", "8c", 0.139, 0.2518, 0.5041], ["N", "8c", 0.1622, 0.7029, 0.1662], ["H", "8c", 0.0752, 0.7459, 0.2167], ["H", "8c", 0.0736, 0.1684, 0.5314], ["H", "8c", 0.1215, 0.7105, 0.7223], ["Cl", "2a", 0, 0, 0.2923], ["Cl", "2a", 0, 0, 0.6813]], "relaxed_in": "r²SCAN+rVV10", "starting_structure": "a measured one from the Crystallography Open Database"}, "values": {"mean_charges_e": {"Cu": 1.17, "C": 1.69, "N": -0.62, "H": 0.5, "Cl": -0.75}, "charges_of_unlike_sites_e": {"N1": -0.09, "N2": -0.78, "N3": -0.06, "N4": -0.88, "N5": -1.3}, "mean_basin_volumes_Å3": {"Cu": 9.4, "C": 4.9, "N": 13.1, "H": 2.7, "Cl": 27.1}}, "ground_state": {"method": "r²SCAN+rVV10", "program": "our DFT code", "energy_above_hull_meV_per_atom": 229, "magnetic_order": "ferromagnetic", "kind_of_order_is_decided_in_this_method": false}, "notes_on_the_results": {"notes": ["The remaining notes are on the crystal's structure and ground state.", "The magnetic order is undecided, since the lowest states are too close to rank with confidence. The spins lie 7.9 Å or more apart and hardly couple, so they would be paramagnetic at all but the lowest temperatures."]}, "run_times": {"this_property": ["Our DFT code, r²SCAN+rVV10 single point with Bader charges (78 atoms, 54 k-points, spin-polarised): 2.6 min on 16 vCPUs (Intel Xeon)."]}}